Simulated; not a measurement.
{"formula": "RbInPaCl6", "space_group": "P-31c", "property": "orbital make-up of the electronic states", "method": {"name": "r²SCAN+rVV10, with Löwdin's projections of the states", "program": "our DFT code", "known_error": "In our tests on 61 crystals, our DFT code and VASP agreed within 0.05 eV on a centre and 1 point on a share nine times in ten, but another choice of orbitals often changes a share by 10 to 60% of itself, and typically moves a centre by 0.1 eV, or by 0.3 for an early metal's d and 0.7 for a metal's p."}, "notes": ["Our DFT code projects the states on free atoms' orbitals, made orthogonal by Löwdin's method, and our own script averages over energy, so counts and shares are approximate.", "A shell's centre is the mean energy of the middle 80% of its filled states, over all its element's atoms, and its marks are the means around their 10% and 90% points. Its count includes its share of the bonds, so a formally empty shell has one too.", "Energies are from the valence-band top, and states are counted down to −12 eV, or −17 for Rb 4p, In 5s, In 5p, Pa 6d and Cl 3p. A shell may have gaps between its marks, so its centre is a mean and needn't be a level. Weight in a distant band can pull a mark far out, and the centre too.", "In reality the 5f states of Pa are much changed by spin–orbit coupling and by correlation, which are left out, so their figures are only a rough guide.", "The shares of the highest filled and the lowest empty state are means over any states that are degenerate with them. Those within 0.3 eV can differ, since a flatter band nearby can outweigh that state.", "The rest of the states lies in shells that aren't named, such as most elements' outer s, or in no orbital, as between the atoms. Most metals' empty p shells aren't projected on, so their neighbours' counts and shares take in part of that weight.", "The d shell of Pa is wide enough to take in part of the neighbours' states, so its weight in the filled states can be too high.", "These states are calculated without spin–orbit coupling, which would split In 5p and Rb 4p.", "The remaining notes are on the crystal's structure and ground state.", "Few compounds of Pa have been made, so a missing competing phase is likelier than usual.", "A partly filled 5f shell has several states in r²SCAN, and a calculation can end in one that is up to 0.1 eV per atom above the lowest, with another gap and another ranking of the magnetic orders.", "r²SCAN puts the filled 5f levels of protactinium too high and the empty ones too low, so the real gap may be much wider than r²SCAN's, as it was by 1.5 to 2 eV in our tests of three dioxides.", "With spin–orbit coupling a gap in r²SCAN+rVV10 is usually too narrow, so it needn't be nearer the real one than the gap without.", "r²SCAN+rVV10 can choose the wrong magnetic order, or give one to a crystal that really has none."], "caution": "The crystal's structure or ground state is in some doubt; see the notes after the results.", "values": {"filled_shells": {"Rb 4p": {"electrons_per_atom": 6.0, "centre_eV": -11.33, "lower_mark_eV": -11.4, "upper_mark_eV": -11.3}, "In 5s": {"electrons_per_atom": 1.9, "centre_eV": -3.47, "lower_mark_eV": -5.9, "upper_mark_eV": -1.9}, "In 5p": {"electrons_per_atom": 0.7, "centre_eV": null, "lower_mark_eV": null, "upper_mark_eV": -3.9}, "Pa 6d": {"electrons_per_atom": 2.1, "centre_eV": null, "lower_mark_eV": null, "upper_mark_eV": -4.1}, "Pa 5f": {"electrons_per_atom": 1.8, "centre_eV": -1.58, "lower_mark_eV": -4.1, "upper_mark_eV": 0.0}, "Cl 3p": {"electrons_per_atom": 5.4, "centre_eV": -4.1, "lower_mark_eV": -5.2, "upper_mark_eV": -3.3}}, "shares_within_0.3_eV_of_the_valence_band_top_percent": {"Pa 5f": 100}, "shares_within_0.3_eV_of_the_conduction_band_bottom_percent": {"Pa 5f": 85, "Cl 3p": 9, "In 5p": 2, "the rest": 4}, "shares_of_the_highest_filled_state_percent": {"Pa 5f": 100}, "shares_of_the_lowest_empty_state_percent": {"Pa 5f": 83, "Cl 3p": 6, "In 5p": 6, "Pa 6d": 1, "the rest": 4}, "other_spins_edge_below_the_valence_band_top_eV": 1.66, "other_spins_edge_above_the_conduction_band_bottom_eV": 0.3, "top_and_bottom_have_opposite_spins": false}, "structure": {"cell": {"a": 7.936, "c": 11.269}, "sites": [["Rb", "2c", "1/3", "2/3", 0.25], ["In", "2b", 0, 0, 0], ["Pa", "2d", "2/3", "1/3", 0.25], ["Cl", "12i", 0.0595, 0.3865, 0.6184]], "relaxed_in": "r²SCAN+rVV10", "starting_structure": "a calculated one from the Alexandria database"}, "ground_state": {"method": "r²SCAN+rVV10", "program": "our DFT code", "energy_above_hull_meV_per_atom": 41, "magnetic_order": "ferromagnetic", "kind_of_order_is_decided_in_this_method": false}, "notes_on_the_results": {"notes": ["Part of In 5p lies far down, among the s bands, which pull its lower mark down to −16.1 eV, and can pull its centre too, which comes out at −6.55 eV, so neither is given as a value.", "Part of Pa 6d lies far down, among the s bands, which pull its lower mark down to −16.4 eV, and can pull its centre too, which comes out at −6.94 eV, so neither is given as a value.", "The highest energy at which Rb 4p holds most of the states is −11.29 eV, and the next band begins 5.20 eV above that.", "The remaining notes are on the crystal's structure and ground state.", "The ground state's moments on protactinium are the spins alone, without the orbital moments that spin–orbit coupling brings. The real moments on protactinium, and their order, may be quite different, or they may vanish.", "The magnetic order is undecided, since the lowest states are too close to rank with confidence. The spins lie 7.3 Å or more apart and hardly couple, so they would be paramagnetic at all but the lowest temperatures."]}, "run_times": {"this_property": ["Our DFT code, r²SCAN+rVV10 single point with density of states (18 atoms, 48 k-points, 320-point k-mesh for the density of states, spin-polarised): 38 s on 16 vCPUs (AMD EPYC)."]}}